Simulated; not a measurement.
{"formula": "Ag2FeSnS4", "space_group": "I-42m", "property": "Bader charges", "method": {"name": "r²SCAN, with Bader's analysis of the density", "program": "our DFT code", "known_error": "In our tests on over 100 crystals, our DFT code's and VASP's mean charges of an element differed by 0.01 e in the median, and by about 0.3 e at most, in perchlorates, where our DFT code's match a calculation with all the electrons."}, "notes": ["A Bader charge is not an oxidation state: in a salt it's usually smaller, and in an alloy it also counts how the atoms share the space.", "Our own script averages the atoms' charges, and gives any maximum of the density on a bond between two like atoms of a non-metal or metalloid to those atoms.", "The values leave out spin–orbit coupling.", "The remaining notes are on the crystal's structure and ground state.", "r²SCAN can choose the wrong magnetic order, or give one to a crystal that really has none."], "caution": "The crystal's structure or ground state is in some doubt; see the notes after the results.", "values": {"mean_charges_e": {"Ag": 0.44, "Fe": 1.09, "Sn": 1.53, "S": -0.88}, "mean_basin_volumes_Å3": {"Ag": 22.1, "Fe": 13.4, "Sn": 19.2, "S": 26.6}}, "structure": {"cell": {"a": 5.544, "c": 11.897}, "sites": [["Ag", "4d", 0, 0.5, 0.25], ["Fe", "2a", 0, 0, 0], ["Sn", "2b", 0, 0, 0.5], ["S", "8i", 0.2408, 0.2408, 0.1139]], "relaxed_in": "r²SCAN", "starting_structure": "a calculated one from the Materials Project"}, "ground_state": {"method": "r²SCAN", "program": "our DFT code", "energy_above_hull_meV_per_atom": 26, "magnetic_order": "antiferromagnetic"}, "notes_on_the_results": {"notes": ["The remaining notes are on the crystal's structure and ground state.", "Without a U, the gap in r²SCAN of a compound with moments on an open d shell can be several times too narrow."]}, "run_times": {"this_property": ["Our DFT code, r²SCAN single point with Bader charges (16 atoms, 128 k-points, spin-polarised): 63 s on 16 vCPUs (AMD EPYC)."]}}